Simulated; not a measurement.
{"formula": "CsTlHfF6", "space_group": "P312", "property": "effective masses", "method": {"name": "r²SCAN without spin–orbit coupling or phonons, as the bare bands' conductivity masses, averaged over each edge's carriers at 300 K", "program": "The DFT code and BoltzTraP2 26.3.1"}, "notes": ["A carrier's mass is the harmonic mean over directions.", "The distance to the next band is the least at one k-point, among the states within 0.1 eV of the edge.", "Spin–orbit coupling on its heavy atoms can change the masses markedly.", "Coordinates of k are in the reciprocal axes of the conventional cell.", "The remaining notes are on the crystal's structure and ground state.", "The gap of a halide in r²SCAN is typically 25 to 35% too narrow, by our tests.", "With spin–orbit coupling a gap in r²SCAN is usually too narrow, so it needn't be nearer the real one than the gap without."], "caution": "Some of these results are doubtful; see the notes after them.", "structure": {"cell": {"a": 6.631, "c": 5.589}, "sites": [["Cs", "1a", 0, 0, 0], ["Tl", "1d", "1/3", "2/3", 0.5], ["Hf", "1f", "2/3", "1/3", 0.5], ["F", "6l", 0.4174, 0.0812, 0.7015]], "relaxed_in": "r²SCAN", "starting_structure": "a calculated one from the Alexandria database"}, "values": {"electron_mass_mₑ": 1.3, "electron_masses_by_direction_mₑ": {"in the ab plane": 3.1, "along c": 0.62}, "electron_density_of_states_mass_mₑ": 1.7, "effective_density_of_conduction_states_at_300_K_per_cm3": 5.8e+19, "conduction_bottom_at": "A", "distance_to_the_next_conduction_band_eV": 1.52, "hole_mass_mₑ": 9.5, "hole_masses_by_direction_mₑ": {"in the ab plane": 7.0, "along c": 33}, "hole_density_of_states_mass_mₑ": 12, "effective_density_of_valence_states_at_300_K_per_cm3": 1.1e+21, "valence_top_at": "near k = (0.33, 0.33, 0.43)", "distance_to_the_next_valence_band_eV": 1.37}, "ground_state": {"method": "r²SCAN", "program": "dft", "energy_above_hull_meV_per_atom": 47, "magnetic_order": "none"}, "notes_on_the_results": {"on_the_method": {"known_error": "We have no test on bands as narrow as its holes', whose masses depend strongly on the functional, and whose real carriers often hop as small polarons."}}, "run_times": {"this_property": ["r²SCAN single point with band energies, 3 runs (9 atoms, 4×4×4 k-mesh): from 12 s (bands at 1 k-point) to 39 s (bands at 92 k-points) on 4 vCPUs (Intel Xeon), summing to 71 s.", "r²SCAN single point with band energies, 3 runs (9 atoms, 4×4×4 k-mesh): from 12 s (bands at 238 k-points) to 19 s (bands at 320 k-points) on 16 vCPUs (Intel Xeon), summing to 50 s.", "BoltzTraP2, band interpolation and Boltzmann transport (9 atoms, 2 bands, 334 irreducible k-points): 3 s on 4 vCPUs (Intel Xeon).", "Together these used 18 vCPU-minutes."]}}